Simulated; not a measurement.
{"formula": "Li2RuCdH6", "space_group": "Cm", "property": "electric field gradients and quadrupole couplings", "method": {"name": "r²SCAN", "program": "dft", "known_error": "In our tests on 74 crystals, 83 quadrupole couplings of various elements lay typically 10% from the measured ones, and within 25% four times in five, though small ones can be far off."}, "notes": ["The gradients are for atoms at rest. Vzz is the tensor's principal value of largest size. A coupling is the size of eQVzz/h, for the isotope's tabulated quadrupole moment Q (Stone, IAEA, INDC(NDS)-0833, 2021). A site's number counts its element's sites in the structure's order.", "Our tests had no ²H.", "The remaining notes are on the crystal's structure and ground state.", "The gap in r²SCAN is typically 20 to 30% too narrow, by our tests."], "caution": "Some of these results are doubtful; see the notes after them.", "values": {"sites": {"Li": {"Vzz_1e21_V_per_m2": -0.34, "asymmetry": 0.23, "Vzz_axis": "at 34° to the line to its nearest atom, an H", "isotope": "7Li", "quadrupole_coupling_size_MHz": 0.327, "highest_NQR_line_MHz": 0.165}, "Ru": {"Vzz_1e21_V_per_m2": 8.03, "asymmetry": 0.95, "isotope": "101Ru", "quadrupole_coupling_size_MHz": 89.3, "highest_NQR_line_MHz": 23.8}, "Cd": {"Vzz_1e21_V_per_m2": -29.6, "asymmetry": 0.26}, "H1": {"Vzz_1e21_V_per_m2": 0.89, "asymmetry": 0.55, "isotope": "2H", "quadrupole_coupling_size_MHz": 0.061, "highest_NQR_line_MHz": 0.054}, "H2": {"Vzz_1e21_V_per_m2": 0.89, "asymmetry": 0.49, "isotope": "2H", "quadrupole_coupling_size_MHz": 0.062, "highest_NQR_line_MHz": 0.054}, "H3": {"Vzz_1e21_V_per_m2": 0.89, "asymmetry": 0.45, "isotope": "2H", "quadrupole_coupling_size_MHz": 0.062, "highest_NQR_line_MHz": 0.053}, "H4": {"Vzz_1e21_V_per_m2": 0.84, "asymmetry": 0.27, "isotope": "2H", "quadrupole_coupling_size_MHz": 0.058, "highest_NQR_line_MHz": 0.048}}}, "structure": {"cell": {"a": 6.802, "b": 7.788, "c": 5.23, "beta": 104.77}, "sites": [["Li", "4b", 0, 0.2472, 0], ["Ru", "2a", 0.2514, 0, 0.9943], ["Cd", "2a", 0.2868, 0, 0.5062], ["H", "2a", 0.0101, 0, 0.0269], ["H", "2a", 0.5004, 0, 0.9885], ["H", "4b", 0.1738, 0.1586, 0.768], ["H", "4b", 0.3019, 0.1736, 0.1995]], "relaxed_in": "r²SCAN", "starting_structure": "a calculated one from the Alexandria database"}, "ground_state": {"method": "r²SCAN", "program": "dft", "energy_above_hull_meV_per_atom": 15, "magnetic_order": "none"}, "notes_on_the_results": {"notes": ["Where the asymmetry is near 1, Vzz's sign and axis say little.", "The remaining notes are on the crystal's structure and ground state.", "The crystal's relaxation began in space group P1 with 10 atoms in the primitive cell, and ended within 0.03 Å of the higher symmetry of space group Cm."]}, "run_times": {"this_property": ["r²SCAN single point with electric field gradients (10 atoms, 315 k-points): 10 s on 16 vCPUs (Intel Xeon)."]}}